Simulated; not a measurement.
{"formula": "AlAs", "crystal": "AlAs", "space_group": "F-43m", "property": "how much a point defect lowers the lattice thermal conductivity", "of": {"defect": "Ta on Al's site", "site": "4a (0, 0, 0)", "charge": 0, "unpaired_electrons": 2, "guest's_distance_from_that_site_in_r²SCAN_Å": 0.0, "masses_amu": {"Ta": 180.9, "Al": 27.0}, "1e20_per_cm3_as_percent_of_the_atoms": 0.23}, "series": ["Defects on Al's site in AlAs, at a charge of 0, as scatterers of heat", "Ta on Al's site in AlAs, at each charge, as a scatterer of heat", "Ta on Al's site in different crystals, at a charge of 0, as a scatterer of heat"], "method": {"programs": "VASP 6.6.1 for the forces, phono3py 4.13 for three-phonon scattering and the Boltzmann equation, FourPhonon 1.3 for four-phonon scattering, and our own scripts for the sum over the three lowest branches, isotope scattering (by Tamura's formula), relaxations, force constants and T-matrix", "steps": ["The defect's spin and starting structure were taken from a separate search of ours in VASP, among several structures. By that search's energies in r²SCAN, set against HSE06's band edges, this is its stable charge for Fermi levels from 1.07 to 2.09 eV above the valence-band top, in a gap of 2.09 eV.", "It was relaxed in r²SCAN in supercells of 64 and 216 sites, and from r²SCAN's structure in HSE06 and in PBEsol in 64, each at that method's own lattice constants, with its spin held. Since one k-point can distort a defect in the small supercell, r²SCAN relaxed it there with 4 symmetric ones, and the force that one alone then leaves was taken out of the other two methods' relaxations. Its distances and stretching constants are given for the large supercell in r²SCAN, and for the small one in the other two. ", "In each of those, force constants were calculated for the guest and its first neighbours, and for any far-moved or spin-bearing atoms and their neighbours, by moves of ±0.02 Å, with symmetry used for equivalent atoms. In r²SCAN's small supercell that was done for the nearest 17 atoms, out to about the second neighbours, and every method takes the outer ones' part from there. HSE06 and PBEsol take the change from the small supercell to the large one from r²SCAN. Further out, to about 11 Å, the change in the force constants comes from the defect's strain and the pure crystal's third-order constants.", "Each phonon's rate of scattering is the T-matrix's, which holds to all orders for one defect in an endless crystal (after Mingo and others, 2010). It's averaged over the defect's orientations, multiplied by the concentration, and added to the phonon's other rates. A rate that is given for a frequency is a weighted mean over the phonons within about 12% of it, each scaled to it as the fourth power (or within about 20% and as the square, for the pure crystal's). So near a sharp resonance it can be far from the rate at that very frequency. Mass and bonds interfere, so their separate parts don't add up to the whole. A resonance here is a frequency at which one scattering channel's phase shift rises through an odd multiple of π/2, where that channel scatters as strongly as it can. It may be sharp or very broad, and is counted only if the shift goes on by at least 0.1π before it falls back. The shifts are found with the crystal's spectrum smoothed over about 0.2% of its highest frequency, so a resonance that needs a sharper feature of that spectrum, such as a flat band's edge, isn't counted. In 200 tests on coarser grids of frequencies and wavevectors, 96% gave the same result within 3%. In the others the lowest resonance moved by up to 60%, or was found on only one grid.", "The pure crystal was relaxed in each method, at 0 K and with no thermal expansion. HSE06's was relaxed in r²SCAN with the hybrid's change in the forces and stress added, as found in a supercell of 64 atoms.", "Its harmonic force constants come from moving each atom by ±0.02 Å, in r²SCAN in a supercell of 216 atoms. HSE06's and PBEsol's are those, plus the method's own difference from r²SCAN in 64 atoms. Each supercell has one k-point, away from Γ, and a cutoff of 420 eV. The dipoles' long-range part has VASP's Born charges in PBEsol, and the electronic permittivity in r²SCAN from our DFT code. It's multiplied by 0.99 in HSE06 and 0.89 in PBEsol, as fitted to their distant force constants.", "Its third- and fourth-order constants were fitted to the forces in small, randomly shaken supercells, in r²SCAN and in PBEsol. HSE06 has no fit of its own. It takes r²SCAN's, with the third order multiplied by 1.01, the ratio of the two methods' cubic forces in one shaken supercell.", "The conductivity is the lattice's alone, with three-phonon, four-phonon and natural isotope scattering, and is a mean over directions unless one is named. Relaxation times were summed over a mesh of 29,791 wavevectors, except in the three lowest branches, which our own script summed over 6,000 distinct ones that crowd towards Γ. There the three- and four-phonon rates are interpolated, with the three-phonon ones near Γ calculated on meshes two and four times as fine. For longer waves than were calculated, both are taken to fall as the square of the frequency. What the full solution of the Boltzmann equation adds to the relaxation times' result was taken from a mesh of 9,261 wavevectors, and the tunnelling between branches was added."], "known_error": "This method missed our pass mark against measurements at 300 K. For 11 impurities that give few free carriers, r²SCAN's added thermal resistivity is typically off by a factor of 1.6, either way, where the mark was 1.5. The worst three are off by 2.5 to 3, and the conductivity itself typically by 22%. Of 21 pairs of their samples that differ clearly, 15 are in the right order. A twelfth impurity gave no result. The change in the force constants is cut off beyond the nearest atoms, in every method alike. Against r²SCAN's own forces for a frozen sound wave, on ten dopants, that put the bonds' part of the scattering off by about 10% in the middle of the acoustic band, and by a typical factor of 1.5 (2.7 at worst) at the lowest frequencies tested, either way. Against published calculations of 12 defects, r²SCAN's added resistivity is within 40% for nine. For three shallow dopants it's about two to four times smaller than theirs, which we haven't explained."}, "results": {"r²SCAN": {"mean_conductivity_at_300_K_W_per_m_K": {"pure": 99.9, "1e17 per cm³": 99.2, "1e18 per cm³": 93.6, "1e19 per cm³": 69.0, "1e20 per cm³": 30.4, "1e21 per cm³": 9.59}, "defects_per_cm3_that_lower_it_by": {"a tenth": 1.8e+18, "half": 3e+19}, "with_1e20_defects_per_cm3": {"fall_at_300_K_percent": 70, "added_thermal_resistivity_at_300_K_m_K_per_kW": 23, "conductivity_at_300_K_with_part_of_the_scattering_W_per_m_K": {"the change of mass alone": 32.6, "the change of the bonds alone": 59.1}, "other_conductivities_W_per_m_K": {"at 200 K": {"pure": 173, "with_defects": 40.2}, "at 400 K": {"pure": 68.4, "with_defects": 25.0}, "at 600 K": {"pure": 39.9, "with_defects": 18.4}, "with boundaries that limit free paths to 20 nm, at 300 K": {"pure": 9.52, "with_defects": 7.0}, "with boundaries that limit free paths to 100 nm, at 300 K": {"pure": 27.6, "with_defects": 13.8}, "with boundaries that limit free paths to 1000 nm, at 300 K": {"pure": 68.7, "with_defects": 21.6}}, "below_which_half_of_the_heat_is_carried_by_relaxation_times_at_300_K": {"frequency_THz": {"pure": 2.5}, "free_path_nm": {"pure": 350}}, "mean_scattering_rates_of_phonons_at_300_K_per_ns": {"0.5 THz": {"by_the_defects": 0.085, "by_their_mass_alone": 0.073, "by_their_bonds_alone": 0.012, "in_the_pure_crystal": 1.0}, "1 THz": {"by_the_defects": 2.1, "by_their_mass_alone": 1.8, "by_their_bonds_alone": 0.22, "in_the_pure_crystal": 3.3}, "1.5 THz": {"by_the_defects": 34, "by_their_mass_alone": 26, "by_their_bonds_alone": 1.4, "in_the_pure_crystal": 4.8}, "2 THz": {"by_the_defects": 210, "by_their_mass_alone": 200, "by_their_bonds_alone": 6.5, "in_the_pure_crystal": 7.1}, "3 THz": {"by_the_defects": 68, "by_their_mass_alone": 47, "by_their_bonds_alone": 40, "in_the_pure_crystal": 18}, "4 THz": {"by_the_defects": 54, "by_their_mass_alone": 42, "by_their_bonds_alone": 25, "in_the_pure_crystal": 54}}}, "lowest_resonance": {"frequency_THz": 1.9}, "the_guest's_neighbours": [{"to": "4 As", "distance_Å": 2.53, "stretching_constant_eV_per_Å2": 8.7}], "Al's_neighbours_in_the_pure_crystal": [{"to": "4 As", "distance_Å": 2.46, "stretching_constant_eV_per_Å2": 5.8}], "principal_stiffnesses_against_moving_that_atom_alone_eV_per_Å2": {"Ta": [14.7, 14.7, 14.7], "Al in the pure crystal": [10.1, 10.1, 10.1]}}, "HSE06": {"mean_conductivity_at_300_K_W_per_m_K": {"pure": 99.6, "1e17 per cm³": 98.8, "1e18 per cm³": 92.9, "1e19 per cm³": 68.5, "1e20 per cm³": 30.2, "1e21 per cm³": 9.43}, "defects_per_cm3_that_lower_it_by": {"a tenth": 1.6e+18, "half": 3e+19}, "with_1e20_defects_per_cm3": {"fall_at_300_K_percent": 70, "added_thermal_resistivity_at_300_K_m_K_per_kW": 23, "conductivity_at_300_K_with_part_of_the_scattering_W_per_m_K": {"the change of mass alone": 32.5, "the change of the bonds alone": 56.5}, "other_conductivities_W_per_m_K": {"at 200 K": {"pure": 173, "with_defects": 39.8}, "at 400 K": {"pure": 68.3, "with_defects": 24.8}, "at 600 K": {"pure": 40.2, "with_defects": 18.4}, "with boundaries that limit free paths to 20 nm, at 300 K": {"pure": 9.58, "with_defects": 7.05}, "with boundaries that limit free paths to 100 nm, at 300 K": {"pure": 27.6, "with_defects": 13.9}, "with boundaries that limit free paths to 1000 nm, at 300 K": {"pure": 68.2, "with_defects": 21.7}}, "below_which_half_of_the_heat_is_carried_by_relaxation_times_at_300_K": {"frequency_THz": {"pure": 2.5}, "free_path_nm": {"pure": 360}}, "mean_scattering_rates_of_phonons_at_300_K_per_ns": {"0.5 THz": {"by_the_defects": 0.089, "by_their_mass_alone": 0.073, "by_their_bonds_alone": 0.014, "in_the_pure_crystal": 1.1}, "1 THz": {"by_the_defects": 2.3, "by_their_mass_alone": 1.9, "by_their_bonds_alone": 0.26, "in_the_pure_crystal": 3.3}, "1.5 THz": {"by_the_defects": 49, "by_their_mass_alone": 28, "by_their_bonds_alone": 1.6, "in_the_pure_crystal": 4.5}, "2 THz": {"by_the_defects": 190, "by_their_mass_alone": 200, "by_their_bonds_alone": 8.5, "in_the_pure_crystal": 7.2}, "3 THz": {"by_the_defects": 67, "by_their_mass_alone": 45, "by_their_bonds_alone": 51, "in_the_pure_crystal": 19}, "4 THz": {"by_the_defects": 54, "by_their_mass_alone": 41, "by_their_bonds_alone": 28, "in_the_pure_crystal": 46}}}, "lowest_resonance": {"frequency_THz": 1.8}, "the_guest's_neighbours": [{"to": "4 As", "distance_Å": 2.53, "stretching_constant_eV_per_Å2": 8.9}], "Al's_neighbours_in_the_pure_crystal": [{"to": "4 As", "distance_Å": 2.46, "stretching_constant_eV_per_Å2": 5.9}], "principal_stiffnesses_against_moving_that_atom_alone_eV_per_Å2": {"Ta": [14.6, 14.6, 14.6], "Al in the pure crystal": [10.2, 10.2, 10.2]}}, "PBEsol": {"mean_conductivity_at_300_K_W_per_m_K": {"pure": 70.6, "1e17 per cm³": 70.1, "1e18 per cm³": 66.1, "1e19 per cm³": 50.6, "1e20 per cm³": 24.9, "1e21 per cm³": 8.32}, "defects_per_cm3_that_lower_it_by": {"a tenth": 1.8e+18, "half": 4e+19}, "with_1e20_defects_per_cm3": {"fall_at_300_K_percent": 65, "added_thermal_resistivity_at_300_K_m_K_per_kW": 26, "conductivity_at_300_K_with_part_of_the_scattering_W_per_m_K": {"the change of mass alone": 27.7, "the change of the bonds alone": 44.3}, "other_conductivities_W_per_m_K": {"at 200 K": {"pure": 122, "with_defects": 33.4}, "at 400 K": {"pure": 48.3, "with_defects": 20.1}, "at 600 K": {"pure": 28.2, "with_defects": 14.4}, "with boundaries that limit free paths to 20 nm, at 300 K": {"pure": 8.2, "with_defects": 6.0}, "with boundaries that limit free paths to 100 nm, at 300 K": {"pure": 21.5, "with_defects": 11.3}, "with boundaries that limit free paths to 1000 nm, at 300 K": {"pure": 47.8, "with_defects": 17.6}}, "below_which_half_of_the_heat_is_carried_by_relaxation_times_at_300_K": {"frequency_THz": {"pure": 2.1}, "free_path_nm": {"pure": 310}}, "mean_scattering_rates_of_phonons_at_300_K_per_ns": {"0.5 THz": {"by_the_defects": 0.12, "by_their_mass_alone": 0.094, "by_their_bonds_alone": 0.022, "in_the_pure_crystal": 1.4}, "1 THz": {"by_the_defects": 3.5, "by_their_mass_alone": 2.7, "by_their_bonds_alone": 0.44, "in_the_pure_crystal": 3.4}, "1.5 THz": {"by_the_defects": 120, "by_their_mass_alone": 61, "by_their_bonds_alone": 3.2, "in_the_pure_crystal": 5.1}, "2 THz": {"by_the_defects": 94, "by_their_mass_alone": 110, "by_their_bonds_alone": 24, "in_the_pure_crystal": 14}, "3 THz": {"by_the_defects": 63, "by_their_mass_alone": 34, "by_their_bonds_alone": 46, "in_the_pure_crystal": 35}, "4 THz": {"by_the_defects": 52, "by_their_mass_alone": 32, "by_their_bonds_alone": 39, "in_the_pure_crystal": 43}}}, "lowest_resonance": {"frequency_THz": 1.7}, "the_guest's_neighbours": [{"to": "4 As", "distance_Å": 2.51, "stretching_constant_eV_per_Å2": 9.1}], "Al's_neighbours_in_the_pure_crystal": [{"to": "4 As", "distance_Å": 2.46, "stretching_constant_eV_per_Å2": 5.8}], "principal_stiffnesses_against_moving_that_atom_alone_eV_per_Å2": {"Ta": [14.7, 14.7, 14.7], "Al in the pure crystal": [9.6, 9.6, 9.6]}}}, "agreement": "At 300 K, 1e20 of these defects per cm³ lower the mean conductivity by 70% in r²SCAN, 70% in HSE06 and 65% in PBEsol. So the methods agree closely on the added resistivity, whose largest value is 1.14 times the smallest. Beside that of the Al that it replaces, the guest's mean stiffness is 46% higher in r²SCAN, 44% higher in HSE06 and 53% higher in PBEsol. In every method the change of mass alone scatters more than that of the bonds. The lowest resonance is at 1.9 THz in r²SCAN, 1.8 THz in HSE06 and 1.7 THz in PBEsol.", "structure": {"host": {"cell_in_Å": {"r²SCAN": {"a": 5.677}, "HSE06": {"a": 5.676}, "PBEsol": {"a": 5.682}}, "sites_in_r²SCAN": [["Al", "4a", 0.0, 0.0, 0.0], ["As", "4c", 0.25, 0.25, 0.25]], "starting_structure": "a measured one from the Crystallography Open Database"}, "the_guest's_place_in_r²SCAN_as_fractions_of_the_cell": [0.0, 0.0, 0.0], "nearby_atoms_in_r²SCAN_in_Å_from_the_guest_with_x_along_a_and_y_in_the_plane_of_a_and_b": [["Ta", 0.0, 0.0, 0.0], ["As", 1.46, 1.46, 1.46], ["As", -1.46, 1.46, -1.46], ["As", 1.46, -1.46, -1.46], ["As", -1.46, -1.46, 1.46], ["Al", 2.86, 2.86, 0.0], ["Al", -2.86, -2.86, 0.0], ["Al", -2.86, 0.0, -2.86], ["Al", 0.0, 2.86, -2.86], ["Al", 2.86, 0.0, 2.86], ["Al", 0.0, -2.86, 2.86], ["Al", 2.86, -2.86, 0.0], ["Al", 0.0, -2.86, -2.86], ["Al", 2.86, 0.0, -2.86], ["Al", -2.86, 2.86, 0.0], ["Al", -2.86, 0.0, 2.86], ["Al", 0.0, 2.86, 2.86]]}, "notes": {"on all the methods": ["These values are for this defect alone, spread at random, with no clusters or precipitates. The higher concentrations may be far more than the crystal can dissolve.", "Scattering by the defect's spin, or by its hopping between equivalent distortions, is left out.", "Spin–orbit coupling is left out.", "In r²SCAN, the added resistivity at 1e20 per cm³ changes by 1.2% without the finest mesh of wavevectors, by relaxation times, and by 0.15% if the second neighbours' own force constants come from the strain alone.", "The pure crystal's own force constants and scattering rates were calculated once beforehand, in 100 core-hours, which the runs below leave out."], "on PBEsol": ["Left free, it lost some of the symmetry of r²SCAN's structure in the small supercell, but gained only 1 meV by that. The single k-point lacks that symmetry too and is the likely cause, so it was relaxed again with the symmetry held, and that is the structure used."]}, "run_times": ["r²SCAN relaxation in VASP, 2 runs (64 to 216 atoms): 672 to 2,178 s each on 32 vCPUs (AMD EPYC).", "r²SCAN relaxation in VASP (64 atoms): 142 s on 16 vCPUs (Intel Xeon).", "r²SCAN force constants in VASP (64 atoms): 855 s on 16 vCPUs (Intel Xeon).", "the change in the force constants, and the supercell's stability, 4 runs: 1 to 2 s each on 4 vCPUs (AMD EPYC, Intel Xeon).", "r²SCAN force constants in VASP, 2 runs (216 atoms): 2,815 to 3,643 s each on 32 vCPUs (AMD EPYC, Intel Xeon).", "the T-matrix, and the Boltzmann equation in phono3py, 3 runs: 293 to 417 s each on 16 vCPUs (AMD EPYC, Intel Xeon).", "the scattering's phase shifts, for any resonances, 3 runs: 58 to 82 s each on 16 vCPUs (AMD EPYC).", "HSE06 relaxation in VASP (64 atoms): 658 s on 16 vCPUs (AMD EPYC).", "HSE06 single point, with the orbitals' phases, in VASP (64 atoms): 269 s on 16 vCPUs (AMD EPYC).", "HSE06 force constants in VASP, 2 runs (64 atoms): 1,553 to 1,725 s each on 16 vCPUs (AMD EPYC, Intel Xeon).", "PBEsol relaxation in VASP, 2 runs (64 atoms): 156 to 193 s each on 16 vCPUs (AMD EPYC).", "PBEsol force constants in VASP (64 atoms): 463 s on 16 vCPUs (AMD EPYC)."]}